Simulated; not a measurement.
{"material": "amorphous SiO₂/largely crystalline HfO₂ with an oxide layer of 75% Be and 25% Mg", "family": "dipole layers between amorphous silica and largely crystalline hafnia", "design": {"dopant": "Be", "codopant": "Mg", "share": 25}, "added_cations_1e14_per_cm2": {"Be": 5.44, "Mg": 1.81}, "method": "Learned potentials made this structure. NEP89 quenched the two films, and PET-MAD relaxed them, and then, with every mass set to 25 u, melted the middle of the stack at 5000 K, held it at 3200 K for 4.5 ps, cooled it to 1400 K in 9 ps and then to 100 K, and relaxed it. r²SCAN at 500 eV (PAW, Γ point, dipole correction) then relaxed it for up to 12 steps, towards 0.12 eV/Å. Atoms tagged 0 stayed where the potentials put them, and those tagged 2 moved as one body. The undoped stacks' and crystalline oxides' values were calculated beforehand in the DFT code, with the same PAW files. A threshold shift is the vacuum step of a blank, which is the same stack with a layer of HfO₂, less this stack's.", "check_against_measurements": "This method missed its check: for six elements, differences between mean shifts were 0.32 V off, where 0.25 was allowed and predicting no change gives 0.44. That supports a large change's direction, and not its size. The other quantities are unchecked. No measured shift was compared for Be.", "limits": "There is no silicon channel, gate metal or fixed charge, and the layer was put at the interface by hand. The potentials have no explicit long-range electrostatics. PET-MAD's energies favour large dipoles more than r²SCAN's do, so it probably exaggerates differences between layers. The slab's free faces can set its gap. The melt's height is fixed by an assumed volume for each oxide, which the added thickness mostly repeats.", "note": "This is one small glass. Its step scatters from glass to glass by 0.6 to 1.2 V, depending on the layer, so only the mean of many is a prediction. A state's shares are as the DFT code divides it among the atoms, and another division would give other shares.", "zero_of_the_shifts": "The blank only adds HfO₂ to HfO₂, which should shift nothing, yet its vacuum step lies 0.26 ± 0.05 V from that of the stack with no layer, for an unknown cause. So the zero of these shifts is unsure by about that much, and those from the blank were mostly more negative than the measured ones.", "threshold_shift_of_all_cells_V": {"mean": 0.016, "standard_error": 0.08, "cells": 127, "mean_from_the_stack_with_no_layer": 0.277}, "r2SCAN": {"vacuum_step_hafnia_less_silica_eV": -1.087, "slab_gap_eV": 4.391, "highest_filled_state_shares": {"O": 0.94, "Si": 0.01, "Hf": 0.04, "Be": 0.02, "Mg": 0.0}, "lowest_empty_state_shares": {"O": 0.4, "Si": 0.0, "Hf": 0.6, "Be": 0.0, "Mg": 0.0}, "threshold_shift_V": -0.573, "largest_force_left_eV_per_angstrom": 1.282, "dopants": {"Be": {"effective_coordination_number": 3.03, "oxygen_bond_angstrom": 1.578, "share_of_its_oxygens_on_Si": 0.2, "share_of_its_oxygens_on_Hf": 0.93}, "Mg": {"effective_coordination_number": 4.22, "oxygen_bond_angstrom": 2.052, "share_of_its_oxygens_on_Si": 0.25, "share_of_its_oxygens_on_Hf": 0.88}}, "Si_O_Si_bridges": 46, "oxygens_on_one_Si": 5, "O_O_bonds": 0}, "structure_from_the_learned_potentials": {"cell_angstrom": [10.5, 10.5, 28.0], "elements": "O O O O O O Si O O O O Si O Si O O O O O O Si Si O O O Si O O Si Si O O Si O O O Si Si O O O Si O Si O Si O O O O O Si Si Si O O Si Si O Si O Si O Si O O O Si O O O Si O Hf Hf O O Hf O Hf Hf O O Hf O O Hf O O O O O Hf Hf Hf O O O O O O Hf O Hf O O O Hf O Hf O Hf Hf Hf O O Hf O O O O O O Hf O O O O O O O O Hf O O O Hf Hf O O Hf Hf O O Be Be O O Be Mg Mg O Be O Be O O Be O O", "tags": "0111001010010010101010111001010000101100101101000110011100100100110111011222112211222222211111112221222212221112211111212111122211211221212221111111111111111111", "positions_angstrom": [[5.513, 0.102, 5.725], [9.759, 0.541, 9.979], [0.114, 6.032, 12.54], [6.505, 7.368, 10.591], [1.048, 9.253, 6.488], [4.401, 6.578, 8.613], [4.318, 3.592, 9.849], [0.268, 1.223, 5.684], [5.715, 1.225, 12.754], [9.171, 1.807, 7.67], [7.974, 6.078, 5.556], [4.361, 1.99, 12.321], [6.774, 4.021, 6.534], [9.333, 6.546, 8.298], [8.184, 0.77, 12.087], [2.059, 8.61, 8.802], [0.228, 0.288, 12.405], [5.366, 3.629, 8.616], [9.646, 6.489, 9.928], [2.837, 3.448, 9.176], [5.189, 7.663, 9.6], [8.251, 4.642, 6.334], [4.406, 4.795, 10.952], [7.837, 7.187, 13.104], [4.164, 3.345, 13.132], [6.03, 10.327, 8.739], [4.247, 4.987, 6.571], [6.383, 0.252, 10.249], [10.263, 1.562, 8.822], [2.427, 8.621, 10.344], [8.074, 7.434, 7.743], [4.642, 2.486, 6.317], [9.298, 1.867, 6.05], [9.106, 3.44, 5.612], [1.536, 0.883, 14.768], [2.879, 0.58, 6.224], [6.65, 0.277, 11.856], [1.265, 5.582, 13.675], [4.71, 0.629, 8.198], [7.489, 8.835, 5.629], [3.15, 0.967, 12.783], [4.408, 0.924, 6.608], [1.396, 7.592, 11.017], [1.769, 0.81, 11.883], [7.22, 0.104, 7.685], [4.23, 4.916, 12.613], [5.75, 8.758, 8.502], [9.016, 5.047, 7.724], [2.831, 7.26, 6.668], [1.606, 2.307, 11.27], [2.156, 10.126, 10.87], [1.318, 0.357, 6.604], [1.547, 7.996, 7.395], [1.489, 3.459, 10.093], [10.125, 0.092, 16.671], [1.267, 4.982, 10.515], [7.268, 7.373, 6.309], [4.265, 6.544, 6.991], [8.807, 8.889, 11.314], [5.257, 3.793, 7.003], [1.049, 0.831, 8.141], [7.398, 8.063, 11.804], [5.643, 7.14, 6.349], [7.098, 10.354, 6.074], [4.488, 2.231, 10.734], [4.002, 8.256, 10.557], [0.276, 7.023, 7.677], [9.389, 10.424, 11.414], [2.758, 5.508, 12.968], [0.147, 3.026, 9.333], [8.124, 0.929, 5.412], [0.423, 6.29, 10.972], [0.431, 5.07, 17.178], [0.305, 1.892, 22.157], [0.306, 7.147, 22.156], [5.558, 3.045, 22.579], [9.092, 2.256, 14.451], [5.571, 3.624, 17.003], [9.059, 8.297, 22.58], [9.056, 9.732, 21.052], [2.054, 3.582, 17.26], [2.0, 9.922, 18.764], [2.05, 8.294, 22.582], [7.305, 7.148, 22.161], [7.305, 0.643, 20.571], [3.805, 0.643, 20.569], [2.056, 4.481, 21.059], [5.556, 8.296, 22.588], [9.056, 5.854, 22.529], [5.478, 4.777, 18.912], [3.912, 5.144, 16.736], [8.772, 4.407, 15.349], [7.328, 0.827, 18.386], [0.239, 0.949, 18.422], [9.164, 3.71, 17.326], [8.214, 7.318, 15.607], [7.309, 3.369, 20.764], [3.805, 5.894, 20.574], [0.308, 5.886, 20.576], [7.504, 2.501, 16.768], [0.307, 3.36, 20.767], [3.805, 7.145, 22.16], [5.552, 0.605, 22.526], [2.054, 9.73, 21.05], [5.579, 2.052, 18.354], [0.305, 8.61, 20.757], [2.058, 5.852, 22.53], [5.557, 4.485, 21.055], [1.985, 7.256, 19.031], [3.906, 0.836, 18.359], [0.586, 8.02, 17.124], [5.555, 9.733, 21.056], [9.059, 4.483, 21.058], [7.076, 6.287, 18.576], [5.434, 7.384, 18.38], [8.993, 4.902, 18.945], [10.186, 0.605, 14.715], [5.544, 10.086, 18.942], [2.053, 3.042, 22.587], [3.725, 2.557, 16.54], [3.806, 3.368, 20.77], [0.778, 4.14, 14.223], [2.329, 4.64, 18.92], [3.707, 6.235, 18.538], [3.06, 7.512, 16.774], [9.054, 0.602, 22.524], [3.806, 8.616, 20.771], [0.305, 0.636, 20.572], [6.28, 3.814, 15.044], [9.05, 2.084, 18.711], [7.304, 5.895, 20.576], [7.01, 5.212, 16.95], [9.01, 8.852, 16.82], [9.056, 3.044, 22.584], [5.554, 5.854, 22.529], [7.265, 9.862, 16.945], [7.306, 1.899, 22.153], [0.125, 6.428, 18.55], [7.305, 8.616, 20.77], [2.054, 0.6, 22.523], [3.804, 1.895, 22.155], [6.796, 5.884, 14.845], [4.096, 10.351, 16.647], [8.803, 7.382, 18.301], [8.61, 7.959, 14.276], [1.872, 8.513, 18.084], [5.457, 5.685, 13.268], [9.097, 10.005, 18.888], [7.736, 3.092, 15.206], [3.326, 1.005, 15.29], [5.431, 8.92, 17.047], [1.371, 6.717, 14.795], [1.625, 7.379, 16.085], [5.44, 7.132, 15.596], [4.086, 6.592, 16.0], [9.328, 9.271, 14.601], [2.117, 1.974, 18.524], [9.867, 3.659, 14.523], [0.306, 2.577, 16.934], [6.463, 9.269, 12.385]]}, "structure_after_r2SCAN": {"cell_angstrom": [10.5, 10.5, 28.0], "elements": "O O O O O O Si O O O O Si O Si O O O O O O Si Si O O O Si O O Si Si O O Si O O O Si Si O O O Si O Si O Si O O O O O Si Si Si O O Si Si O Si O Si O Si O O O Si O O O Si O Hf Hf O O Hf O Hf Hf O O Hf O O Hf O O O O O Hf Hf Hf O O O O O O Hf O Hf O O O Hf O Hf O Hf Hf Hf O O Hf O O O O O O Hf O O O O O O O O Hf O O O Hf Hf O O Hf Hf O O Be Be O O Be Mg Mg O Be O Be O O Be O O", "tags": "0111001010010010101010111001010000101100101101000110011100100100110111011222112211222222211111112221222212221112211111212111122211211221212221111111111111111111", "positions_angstrom": [[5.513, 0.102, 5.725], [9.632, 0.476, 9.831], [0.008, 5.949, 12.459], [6.427, 7.31, 10.533], [1.048, 9.253, 6.488], [4.401, 6.578, 8.613], [4.306, 3.613, 9.816], [0.268, 1.223, 5.684], [5.892, 1.414, 12.652], [9.171, 1.807, 7.67], [7.974, 6.078, 5.556], [4.461, 2.065, 12.269], [6.774, 4.021, 6.534], [9.333, 6.546, 8.298], [8.256, 0.662, 12.122], [2.059, 8.61, 8.802], [0.106, 0.138, 12.218], [5.366, 3.629, 8.616], [9.63, 6.453, 9.908], [2.837, 3.448, 9.176], [5.124, 7.68, 9.583], [8.251, 4.642, 6.334], [4.294, 4.855, 10.862], [7.746, 7.254, 13.008], [4.12, 3.438, 13.028], [6.03, 10.327, 8.739], [4.247, 4.987, 6.571], [6.465, 0.321, 10.208], [10.263, 1.562, 8.822], [2.377, 8.678, 10.38], [8.074, 7.434, 7.743], [4.642, 2.486, 6.317], [9.298, 1.867, 6.05], [9.106, 3.44, 5.612], [1.266, 1.146, 13.883], [2.879, 0.58, 6.224], [6.694, 0.307, 11.817], [1.162, 5.741, 13.615], [4.71, 0.629, 8.198], [7.489, 8.835, 5.629], [3.383, 0.972, 12.802], [4.408, 0.924, 6.608], [1.352, 7.581, 11.002], [1.768, 0.822, 12.172], [7.22, 0.104, 7.685], [4.119, 5.021, 12.498], [5.75, 8.758, 8.502], [9.016, 5.047, 7.724], [2.831, 7.26, 6.668], [1.676, 2.271, 11.348], [2.178, 10.131, 11.065], [1.318, 0.357, 6.604], [1.547, 7.996, 7.395], [1.523, 3.398, 10.16], [9.877, 0.576, 16.168], [1.285, 4.954, 10.501], [7.268, 7.373, 6.309], [4.265, 6.544, 6.991], [8.673, 8.815, 11.111], [5.257, 3.793, 7.003], [1.049, 0.831, 8.141], [7.286, 8.078, 11.687], [5.643, 7.14, 6.349], [7.098, 10.354, 6.074], [4.549, 2.269, 10.686], [3.957, 8.281, 10.545], [0.276, 7.023, 7.677], [9.347, 10.295, 11.234], [2.647, 5.554, 12.957], [0.155, 2.978, 9.428], [8.124, 0.929, 5.412], [0.414, 6.255, 10.918], [-0.128, 5.561, 16.776], [-0.154, 2.491, 21.718], [-0.153, 7.746, 21.717], [5.099, 3.644, 22.14], [8.857, 2.577, 14.06], [5.073, 4.121, 16.626], [8.6, 8.896, 22.141], [8.598, 10.331, 20.613], [1.531, 4.139, 16.738], [1.524, 10.522, 18.348], [1.592, 8.894, 22.143], [6.846, 7.747, 21.722], [6.846, 1.242, 20.132], [3.346, 1.242, 20.13], [1.597, 5.08, 20.62], [5.097, 8.895, 22.149], [8.597, 6.453, 22.09], [5.018, 5.345, 18.475], [3.53, 5.615, 16.288], [8.428, 4.718, 14.95], [6.846, 1.343, 17.941], [-0.228, 1.541, 17.972], [8.629, 4.235, 17.013], [7.91, 7.669, 15.497], [6.85, 3.968, 20.325], [3.347, 6.493, 20.135], [-0.15, 6.485, 20.137], [7.125, 2.819, 16.362], [-0.152, 3.959, 20.328], [3.346, 7.744, 21.721], [5.094, 1.204, 22.087], [1.596, 10.329, 20.612], [5.102, 2.597, 17.946], [-0.153, 9.209, 20.318], [1.6, 6.452, 22.091], [5.098, 5.084, 20.616], [1.602, 7.85, 18.609], [3.412, 1.393, 17.907], [0.268, 8.544, 16.681], [5.096, 10.332, 20.618], [8.6, 5.082, 20.619], [6.73, 6.849, 18.141], [5.073, 7.917, 17.978], [8.546, 5.503, 18.569], [9.798, 0.877, 14.156], [5.086, 10.653, 18.496], [1.595, 3.641, 22.148], [3.244, 3.034, 16.114], [3.347, 3.967, 20.331], [0.716, 4.388, 14.414], [1.825, 5.266, 18.412], [3.317, 6.785, 18.09], [2.835, 8.018, 16.328], [8.596, 1.201, 22.085], [3.348, 9.215, 20.332], [-0.154, 1.235, 20.134], [5.931, 4.203, 14.746], [8.596, 2.661, 18.367], [6.846, 6.494, 20.137], [6.73, 5.527, 16.664], [8.626, 9.396, 16.499], [8.597, 3.643, 22.145], [5.095, 6.453, 22.09], [6.839, 10.327, 16.522], [6.847, 2.498, 21.714], [-0.24, 6.95, 18.12], [6.846, 9.216, 20.331], [1.595, 1.199, 22.084], [3.346, 2.494, 21.716], [6.572, 6.207, 14.559], [3.63, 10.862, 16.236], [8.466, 7.981, 18.029], [8.372, 8.166, 14.147], [1.366, 9.114, 17.752], [5.297, 5.965, 12.97], [8.667, 10.6, 18.394], [7.364, 3.438, 14.866], [2.963, 1.49, 14.815], [4.963, 9.402, 16.61], [1.189, 7.013, 14.536], [1.396, 7.943, 15.701], [5.196, 7.496, 15.223], [3.807, 7.035, 15.566], [8.918, 9.57, 14.303], [1.621, 2.556, 18.046], [9.662, 3.895, 14.456], [-0.222, 3.095, 16.472], [6.356, 9.294, 12.28]]}, "run_times": ["melt and quench of 2 cells with the learned potential PET-MAD, 64 runs (160 atoms): 1,995 to 9,053 s each on 4 vCPUs (AMD EPYC, Intel Xeon).", "r²SCAN relaxation, 128 runs (160 atoms): 138 to 1,126 s each on 16 vCPUs (AMD EPYC, Intel Xeon).", "HSE06 single point, 4 runs (160 atoms): 583 to 738 s each on 16 vCPUs (Intel Xeon)."]}